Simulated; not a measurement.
{"formula": "Fe3Ni12Si", "space_group": "P4/mmm", "property": "orbital make-up of the electronic states", "method": {"name": "r²SCAN, with Löwdin's projections of the states", "program": "our DFT code", "known_error": "In our tests on 61 crystals, our DFT code and VASP agreed within 0.05 eV on a centre and 1 point on a share nine times in ten, but another choice of orbitals often changes a share by 10 to 60% of itself, and typically moves a centre by 0.1 eV, or by 0.3 for an early metal's d and 0.7 for a metal's p."}, "notes": ["Our DFT code projects the states on free atoms' orbitals, made orthogonal by Löwdin's method, and our own script averages over energy, so counts and shares are approximate.", "A shell's centre is the mean energy of the middle 80% of its filled states, over all its element's atoms, and its marks are the means around their 10% and 90% points. Its count includes its share of the bonds, so a formally empty shell has one too.", "Energies are from the Fermi level, and states are counted down to −12 eV, or −17 for Si 3p. A shell may have gaps between its marks, so its centre is a mean and needn't be a level. Weight in a distant band can pull a mark far out, and the centre too.", "Densities of states are of both spins, and are converged to about 5%, except beside narrow peaks and in dips. Those at the Fermi level are averaged over about 0.1 eV, so beside a steep edge they take in its tail.", "The rest of the states lies in shells that aren't named, such as most elements' outer s, or in no orbital, as between the atoms. Most metals' empty p shells aren't projected on, so their neighbours' counts and shares take in part of that weight.", "The remaining notes are on the crystal's structure and ground state.", "r²SCAN puts the magnetic metals Cr, Fe and Co too low in energy beside many of their compounds, so one that has been made can seem unstable, most of all where that element is among its competing phases.", "r²SCAN can give a metal moments that are too large, or that the real one lacks, and can choose the wrong order."], "caution": "The crystal's structure or ground state is in some doubt; see the notes after the results.", "values": {"filled_shells": {"Fe 3d": {"electrons_per_atom": 6.6, "centre_eV": -3.86, "lower_mark_eV": -5.6, "upper_mark_eV": -1.5}, "Ni 3d": {"electrons_per_atom": 8.8, "centre_eV": -2.47, "lower_mark_eV": -4.5, "upper_mark_eV": -1.0}, "Si 3p": {"electrons_per_atom": 3.1, "centre_eV": -5.17, "lower_mark_eV": -7.6, "upper_mark_eV": -1.9}}, "states_at_the_fermi_level_per_eV_per_atom": 0.61, "mean_states_per_eV_per_atom_in_ranges_from_the_fermi_level": {"−1.5 to 0 eV": 1.2, "−0.3 to 0 eV": 0.49, "0 to 0.3 eV": 0.62, "0 to 1.5 eV": 0.85}, "shares_at_the_fermi_level_percent": {"Ni 3d": 80, "Fe 3d": 7, "Si 3p": 2, "the rest": 11}, "states_at_the_fermi_level_per_eV_per_atom_of_its_element": {"Fe 3d": 0.22, "Ni 3d": 0.66, "Si 3p": 0.21}}, "structure": {"cell": {"a": 3.505, "c": 13.997}, "sites": [["Fe", "1a", 0, 0, 0], ["Fe", "2g", 0, 0, 0.2513], ["Ni", "1c", 0.5, 0.5, 0], ["Ni", "1d", 0.5, 0.5, 0.5], ["Ni", "2h", 0.5, 0.5, 0.252], ["Ni", "4i", 0, 0.5, 0.1259], ["Ni", "4i", 0, 0.5, 0.3776], ["Si", "1b", 0, 0, 0.5]], "relaxed_in": "r²SCAN", "starting_structure": "a calculated one from the Alexandria database"}, "ground_state": {"method": "r²SCAN", "program": "our DFT code", "energy_above_hull_meV_per_atom": 11, "magnetic_order": "ferromagnetic", "kind_of_order_is_decided_in_this_method": false}, "notes_on_the_results": {"notes": ["Within 1.5 eV of the Fermi level the density of states, per eV and atom and averaged over about 0.1 eV, is highest (2.88) at the lower end of that range. Within 1.5 eV of the Fermi level it is lowest (0.42) at the upper end of that range.", "The remaining notes are on the crystal's structure and ground state.", "The magnetic order is undecided, since the lowest states are too close to rank with confidence."]}, "run_times": {"this_property": ["Our DFT code, r²SCAN single point with density of states (16 atoms, 300 k-points, 1,805-point k-mesh for the density of states, spin-polarised): 2.2 min on 16 vCPUs (Intel Xeon)."]}}